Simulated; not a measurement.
{"formula": "Na2HPO4", "space_group": "P2_1/c", "property": "relaxed structure and formation energy", "method": {"name": "r²SCAN", "program": "dft", "known_error": "On oxides and halides in our tests, it missed measured formation enthalpies by 0.07 eV per atom and volumes by 1% on average. Its competing phases and elements may have used any of our builds. Put on one zero, their energies agreed within 0.13 meV per atom in nine of ten, but about one magnetic run in fifty ended in another state."}, "notes": ["A learned potential took the relaxation's first steps, and DFT finished it. No distortion of lower symmetry was looked for, except any that an order of spins or orbitals brings, so the crystal may be unstable against one.", "The hull is built from a list of measured and predicted phases of these elements, in the same method. Most of those were relaxed by a learned potential and then loosely by DFT, which in a few left the potential's cell as it was.", "A label such as Na1 counts that element's sites, in the structure's order.", "The formation energy is relative to bcc Na, H₂ molecules, black P (measured enthalpies usually start from red P or else from white P, which lies higher) and O₂ molecules.", "The gap in r²SCAN is typically 20 to 30% too narrow, by our tests."], "caution": "Some of these results are doubtful; see the notes after them.", "structure": {"cell": {"a": 5.41, "b": 6.823, "c": 10.893, "beta": 116.13}, "sites": [["Na", "2a", 0, 0, 0], ["Na", "2c", 0, 0, 0.5], ["Na", "4e", 0.392, 0.2329, 0.3909], ["H", "4e", 0.044, 0.5053, 0.2643], ["P", "4e", 0.3377, 0.7485, 0.8091], ["O", "4e", 0.2114, 0.5772, 0.8547], ["O", "4e", 0.2174, 0.5537, 0.346], ["O", "4e", 0.2369, 0.7496, 0.655], ["O", "4e", 0.3534, 0.2432, 0.1055]], "relaxed_in": "r²SCAN", "before_relaxation": {"source": "a calculated one from the Materials Project", "space_group": "P2_1/c", "cell": {"a": 5.507, "b": 6.927, "c": 11.081, "beta": 116.32}, "sites": [["Na", "2a", 0, 0, 0], ["Na", "2c", 0, 0, 0.5], ["Na", "4e", 0.3919, 0.2357, 0.3884], ["H", "4e", 0.0371, 0.5092, 0.2587], ["P", "4e", 0.3346, 0.7461, 0.8085], ["O", "4e", 0.2094, 0.5759, 0.8546], ["O", "4e", 0.2107, 0.5576, 0.3416], ["O", "4e", 0.2369, 0.7461, 0.6555], ["O", "4e", 0.3598, 0.2459, 0.105]]}}, "values": {"formation_energy_eV_per_atom": -2.173, "energy_above_hull_meV_per_atom": 0, "cohesive_energy_eV_per_atom": 4.58, "band_gap_eV": 5.64, "gap_is_direct": false, "least_direct_gap_eV": 5.71, "density_g_per_cm3": 2.61, "volume_Å3_per_atom": 11.28, "magnetic_order": "none", "dimensions_of_bonding": 3, "is_polar": false, "nearest_neighbours_Å": {"H–O": 1.02, "P–O": 1.51, "Na–O": 2.28}, "neighbours": {"Na1 and Na2": "6 O at 2.34 to 2.47 Å [NaO₆ octahedron, angles 83 to 97°]", "Na3": "7 O (4 at 2.28 to 2.44 and 3 at 2.86 to 3.08 Å) [1 more O at 3.22 Å]", "H": "1 O at 1.02 Å, facing 1 O at 1.53 Å (O–H···O 177°)", "P": "4 O at 1.51 to 1.62 Å", "O1": "1 H at 1.53 Å (bonded to another atom), 1 P at 1.54 Å and 3 Na (1 at 2.29, 1 at 2.38 and 1 at 2.86 Å)", "O2": "1 H at 1.02 Å, 1 P at 1.62 Å and 2 Na at 2.35 and 2.46 Å", "O3": "1 P at 1.52 Å and 3 Na (1 at 2.28, 1 at 2.34 and 1 at 2.35 Å)", "O4": "1 P at 1.51 Å and 4 Na (3 at 2.41 to 2.47 and 1 at 3.02 Å)"}, "shortest_distances_of_other_pairs_Å": {"Na–P": 2.94, "Na–Na": 3.26}, "lowest_mixture_of_other_formulas": [{"formula": "Na4P2O7", "space_group": "P2_12_12_1", "share_of_atoms": 0.542, "formation_energy_eV_per_atom": -2.422, "structure_is_from": "the Materials Project"}, {"formula": "Na2HPO4·H2O", "space_group": "P-1", "share_of_atoms": 0.458, "formation_energy_eV_per_atom": -1.869, "structure_is_from": "the Materials Project"}], "energy_above_that_mixture_meV_per_atom": -5}, "measured": ["Measured on Na2HPO4 (nahpoite, P21/m): density 2.58 g/cm³ (X-ray density from cell).", "Measured on Na2HPO4 (nahpolite, P21/m): density 2.58 g/cm³.", "Measured on Na2HPO4 (P21/m): formation enthalpy -1748.1 kJ/mol (298 K).", "Measured on Na2HPO4 (P21/m): formation enthalpy -417.4 kcal/mol, or -2.263 eV/atom (298 K).", "Measured on Na2HPO4 (P21/m): formation enthalpy -1749 kJ/mol (298 K)."], "notes_on_the_results": {"notes": ["Through their 6 O, Na1 and Na2 each share edges with 6 Na, and corners with 2 Na (Na–O–Na 99 to 101°) and 6 P. Through its 7 O, Na3 shares a face with 1 P, edges with 6 Na and 1 P, and corners with 4 Na and 2 P. Through its 4 O, P shares a face with 1 Na, an edge with 1 Na, and corners with 8 Na.", "Another structure of this formula, one from the Materials Project in space group P2_1, is level with the crystal, and has nearly the same volume.", "The relaxed crystal is itself among the listed phases, one from the Materials Project, and the Materials Project or the COD lists a sample in its space group.", "No moments survive from a start with parallel spins.", "The band gap is indirect, from the zone-boundary point k = (0.5, 0, 0) to Γ. The least direct gap lies at Γ. Here k is in the reciprocal axes of the conventional cell."]}, "run_times": {"relaxation_and_ground_state": ["The learned potential PET-MAD, first guess at the structure, which DFT may not use (32 atoms): 15 s on 4 vCPUs (AMD EPYC).", "r²SCAN single point, 2 runs (32 atoms): 8 s (30 k-points, spin-polarised) and 13 s (120 k-points) on 16 vCPUs (AMD EPYC).", "r²SCAN relaxation (32 atoms, 30 k-points, 5 steps): 11 s on 16 vCPUs (AMD EPYC).", "r²SCAN single point with band energies, 2 runs (32 atoms, 30 k-points): 9 s (bands at 20 k-points) and 14 s (bands at 71 k-points) on 16 vCPUs (AMD EPYC).", "Together these used 16 vCPU-minutes."]}}